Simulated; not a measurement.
{"formula": "Zn(NO3)2", "space_group": "R-3", "property": "Seebeck coefficient against doping and temperature", "of": {"carriers": "electrons"}, "method": {"name": "Boltzmann equation at a constant relaxation time, on HSE06's bands with spin–orbit coupling, as our own script fitted them to its levels and r²SCAN's", "program": "The DFT code and BoltzTraP2 26.3.1", "known_error": "In our only tests with gaps over 1 eV in r²SCAN, on three oxides and TiCoSb, whose gaps reach 2.2 eV, it fell short of all 14 measured coefficients, typically by a third."}, "notes": ["BoltzTraP2 interpolated the bands from 29 k-points that symmetry leaves distinct, and misses further points near the edges by about 3 meV.", "Each mass is that of one parabolic band with as many electrons and the same conductivity or Seebeck coefficient.", "The values without an axis are for grains of all orientations side by side.", "While one sign of carrier conducts, the coefficient depends on how the relaxation time changes with energy, and not on its length. The second set of values has scattering in proportion to the density of states, which in doped crystals missed measurements by more, nearly always falling short, and sometimes had the wrong sign.", "Doping only moves the Fermi level in the static crystal's bands, which is crude at 10²¹ per cm³. Phonon drag and polarons are left out, and whether the crystal can be so doped or so heated isn't calculated.", "The remaining notes are on the crystal's structure and ground state.", "The gap in r²SCAN is typically 20 to 30% too narrow, by our tests."], "caution": "Some of these results are doubtful; see the notes after them.", "structure": {"cell": {"a": 10.478, "c": 12.803}, "sites": [["Zn", "3a", 0, 0, 0], ["Zn", "9e", 0.5, 0, 0], ["N", "6c", 0, 0, 0.335], ["N", "18f", 0.0447, 0.2748, 0.1171], ["O", "18f", 0.0085, 0.8854, 0.6649], ["O", "18f", 0.014, 0.6373, 0.6198], ["O", "18f", 0.0322, 0.6043, 0.1427], ["O", "18f", 0.0685, 0.1692, 0.1146]], "relaxed_in": "r²SCAN", "starting_structure": "a guess, made by putting other elements into another crystal's structure, and relaxing or resizing it with learned potentials"}, "values": {"net_doping_per_cm3": [1e+18, 1e+19, 1e+20, 1e+21], "seebeck_coefficient_microvolt_per_K": {"300 K": [-738, -540, -345, -169], "600 K": [-823, -624, -426, -230], "900 K": [-866, -668, -470, -273]}, "seebeck_coefficient_with_scattering_by_density_of_states_microvolt_per_K": {"300 K": [-621, -423, -229, -65], "600 K": [-754, -556, -359, -173], "900 K": [-836, -638, -440, -251]}, "seebeck_coefficient_by_axis_microvolt_per_K": {"a": {"300 K": [-720, -522, -328, -156], "600 K": [-804, -605, -407, -210], "900 K": [-832, -633, -435, -235]}, "c": {"300 K": [-752, -554, -359, -178], "600 K": [-834, -636, -438, -242], "900 K": [-884, -686, -487, -291]}}, "conductivity_over_relaxation_time_1e18_per_ohm_m_s": {"300 K": [0.0037, 0.037, 0.36, 2.9], "600 K": [0.0019, 0.019, 0.19, 1.7], "900 K": [0.0013, 0.013, 0.13, 1.3]}, "conductivity_over_relaxation_time_by_axis_1e18_per_ohm_m_s": {"a": {"300 K": [0.0024, 0.024, 0.23, 1.8], "600 K": [0.0011, 0.011, 0.11, 0.96], "900 K": [0.00068, 0.0068, 0.067, 0.62]}, "c": {"300 K": [0.0063, 0.062, 0.61, 5.3], "600 K": [0.0035, 0.035, 0.35, 3.2], "900 K": [0.0027, 0.027, 0.26, 2.5]}}, "fermi_level_above_the_conduction_band_bottom_eV": {"300 K": [-0.15, -0.1, -0.03, 0.03], "600 K": [-0.39, -0.27, -0.15, -0.03], "900 K": [-0.64, -0.46, -0.28, -0.1]}, "conductivity_mass_in_electron_masses": {"300 K": [7.6, 7.6, 7.9, 9.6], "600 K": [15, 15, 15, 16], "900 K": [21, 21, 21, 22]}, "seebeck_mass_in_electron_masses": {"300 K": [6.6, 6.6, 6.8, 7.3], "600 K": [6.4, 6.4, 6.4, 6.2], "900 K": [6.0, 6.0, 6.0, 5.9]}, "highest_power_factor_over_relaxation_time_1e10_W_per_m_K2_s": {"300 K": 8.4, "600 K": 9.1, "900 K": 9.4}, "doping_at_that_power_factor_per_cm3": {"300 K": 9e+20, "600 K": 1e+21, "900 K": 1e+21}, "seebeck_coefficient_at_that_power_factor_microvolt_per_K": {"300 K": -175, "600 K": -230, "900 K": -273}, "gap_of_these_bands_eV": 5.34}, "ground_state": {"method": "r²SCAN", "program": "dft", "energy_above_hull_meV_per_atom": 0, "magnetic_order": "none"}, "notes_on_the_results": {"notes": ["The electrons are so heavy that they may hop rather than move in bands, which the calculation assumes.", "The bands are r²SCAN's, corrected by a fit to HSE06's own levels at 36 k-points. Near the edges the fit misses a point that is left out of it by about 3 meV, on average.", "The bands have a gap of 5.34 eV, against a gap of 3.82 eV in r²SCAN with spin–orbit coupling.", "Within 0.3 eV of their bottom, the conduction bands have minima at the zone-boundary point k = (0, 1, 0.5) (one valley), at the zone-boundary point k = (0, 1, 0.5) (one valley, 0.07 eV higher), at the zone-boundary point k = (0, 1, 0.5) (one valley, 0.14 eV higher) and at a point near k = (0, 0.02, 0.67) (2 valleys, 0.15 eV higher). Here k is in the reciprocal axes of the conventional cell. Valleys with a barrier of under 15 meV between them count as one.", "The highest power factor is sought among the dopings of 10¹⁷ to 10²¹ per cm³ that give the coefficient the carriers' own sign, and leave the Fermi level within 0.5 eV of the gap. At 600 and 900 K it is still rising at one of those limits."]}, "run_times": {"this_property": ["r²SCAN+SOC single point with band energies, 4 runs (36 atoms, 3×3×3 k-mesh): from 19 s (bands at 6 k-points) to 86 s (bands at 61 k-points) on 16 vCPUs (Intel Xeon), summing to 2.9 min.", "Gaussian-process model of a hybrid's correction to the bands, 3 runs: 1 to 2 s each on 4 vCPUs (AMD EPYC), summing to 5 s.", "HSE06+SOC single point with band energies, 5 runs (36 atoms, 3×3×3 k-mesh, bands at 6 k-points, light settings): 7.1 to 8.7 min each on 16 vCPUs (Intel Xeon), summing to 39 min.", "BoltzTraP2, band interpolation and Boltzmann transport (36 atoms, 23 bands, 29 irreducible k-points): 6 s on 4 vCPUs (AMD EPYC).", "BoltzTraP2, band interpolation and search for valleys (36 atoms, 23 bands, 29 irreducible k-points): 2 s on 4 vCPUs (AMD EPYC).", "Together these used 11 vCPU-hours."]}}